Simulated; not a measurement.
{"formula": "GeSi3", "space_group": "P-4m2", "property": "a dopant's or impurity's charge states, levels and formation energy", "of": {"defect": "O on Ge's site"}, "series": ["Guests on Ge's site in GeSi3 (P-4m2)", "O on Ge's site in different crystals"], "results": {"r²SCAN": {"method": {"name": "r²SCAN supercell at one k-point, searched from several starting structures in PBEsol, corrected for its size, and set against HSE06's band edges, with the energies of the states that are stable or nearly so from a larger supercell of 96 atoms at four k-points", "program": "VASP 6.6.1 for the supercells and the alignment of the band edges, and our DFT code for the host's permittivities, gap in HSE06 and competing phases, with our own scripts for the search, the relaxations and the size correction", "known_error": "As it's run here, against 16 measured levels of s and p elements on a site (12 in Si or Ge), this method was 0.09 eV off on average, or 7% of the gap (34% at worst), where guessing mid-gap is 31% off. That passed our mark. It gave no value for 2 more. For impurities of all sorts it missed our pass mark in Ge, since it lacked over a fifth of the levels and it often mistook the change from one guest to another: 29 levels were 24% of the gap off on average, and mostly too high. The tests of the method as it's run here weren't blind: the calculation, and our rules for which values count, were refined after results on those cases had been seen, though nothing was fitted to them. Formation energies were checked only for 8 interstitial 3d metals in Si, and were 0.43 eV (16%) from measured ones on average, and mostly too low.", "formation_energies": "They are VASP's, all raised by 0.11 eV, which is our DFT code's difference from it on single points at a charge of 0, each with its own elements. That is because VASP's PAW files here are lighter."}, "values": {"host_band_gap_in_HSE06_eV": 0.92, "stable_charges": [0, -1], "transition_levels": [{"charges": "0/-1", "above_valence_band_eV": 0.81, "below_conduction_band_eV": 0.12}], "formation_energy_with_fermi_level_at_valence_band_top_eV": {"+1": 4.69, "0": 3.79, "-1": 4.6, "-2": 6.04}, "formation_energy_with_fermi_level_in_mid_gap_eV": 3.79, "growth_for_these_energies": {"favours_the_defect": "most", "chemical_potentials_from_elements_at_0_K_eV": {"O": -4.53, "Ge": 0.0}, "in_equilibrium_with": ["the phases into which the crystal would decompose, in its place", "elemental Ge", "elemental Si", "solid SiO₂ from the Materials Project"]}, "unpaired_electrons": {"0": 0, "-1": 1}}, "bader_charges": {"method": "Bader's partition of r²SCAN's density in our DFT code, on VASP's structures and spins, in units of e. They are usually much smaller than formal charges.", "doubt": "For this defect, or for many in silicon, our DFT code warned of the partition, or left some electrons in basins without a nucleus. So all these charges may be far off.", "by_the_cell's_charge": {"0": {"guest": -1.7, "atom_that_it_replaces": -0.38, "nearest_neighbours": [{"element": "Si", "count": 2, "mean_charge": 0.86, "in_the_perfect_crystal": 0.16}]}, "−1": {"guest": -1.71, "atom_that_it_replaces": -0.38, "nearest_neighbours": [{"element": "Si", "count": 2, "mean_charge": 0.86, "in_the_perfect_crystal": 0.18}]}}}, "second_code": {"method": "Our DFT code repeated the stable states in r²SCAN as single points on VASP's structures and spins, with its own PAW files and its own energies of the elements. It then searched each for a lower electronic state, with the spin free and the atoms held. The structures, the band edges, any change in a larger supercell and any hydrogen-like estimate are taken from the first calculation, so those aren't checked.", "levels_above_valence_band": {"(0/−1)": {"VASP_eV": 0.81, "dft_eV": 0.8, "difference_as_percent_of_the_gap": -0.4}}, "formation_energy_from_the_elements_in_mid_gap": {"VASP_eV": -0.84, "dft_eV": -0.74, "difference_as_percent": 12.7}, "search_by_charge": {"0": "It found no state more than 0.05 eV lower.", "−1": "It found no state more than 0.05 eV lower."}}, "g0w0": {"method": "Our DFT code ran G₀W₀ from r²SCAN, without spin–orbit coupling, on the host's own cell, with a k-mesh of 4×4×3, and on the defect's closed shells, with the supercell's 48 sites and one k-point. A closed shell's quasiparticle gives the level with the atoms held, and our own code corrects that for the cell's size, taking its charge as a point. VASP's energy of the relaxation that follows is added where an electron leaves, and subtracted where one arrives. A level that takes several electrons at once is the mean of its steps. These levels weren't converged in the cell's size or checked against measurements, and a d or f level can depend strongly on the functional from which G₀W₀ starts.", "host's_gap_eV": 1.05, "levels": {"(0/−1)": {"r²SCAN's_level_as_percent_of_HSE06's_gap": 87, "G₀W₀'s_level_above_its_valence_band_eV": 0.86, "as_percent_of_its_gap": 82, "steps": [{"from_charge": 0, "to_charge": -1, "G₀W₀'s_level_with_the_atoms_held_eV": 1.21, "r²SCAN's_relaxation_energy_eV": 0.17, "further_fall_to_the_orientation_as_found_eV": 0.05, "note": "That relaxation is to the final state as relaxed again from its copy nearest the initial structure. The further fall is probably an artefact of this supercell and its k-point. It enters the level as a relaxation does, since the larger supercell's change counts from the orientation as found.", "change_in_a_larger_supercell_eV": -0.13}]}}}}, "HSE06": {"method": {"name": "HSE06 supercell at one k-point, with the atoms relaxed from where r²SCAN left them after a search in PBEsol, and corrected for its size, with r²SCAN's changes of energy in a larger supercell of 96 atoms at four k-points", "program": "Our DFT code, after the semilocal runs in VASP 6.6.1, with our own scripts for the search, the relaxations and the size correction", "known_error": "As it's run here, against 18 measured levels of s and p elements on a site (13 in Si or Ge), this method was 0.08 eV off on average, or 9% of the gap (36% at worst), and mostly too high, where guessing mid-gap is 32% off. That passed our mark. For impurities of all sorts it missed our pass mark in Ge, since it lacked over a fifth of the levels and it often mistook the change from one guest to another: 30 levels were 24% of the gap off on average, and mostly too high. The tests of the method as it's run here weren't blind: the calculation, and our rules for which values count, were refined after results on those cases had been seen, though nothing was fitted to them."}, "values": {"host_band_gap_eV": 0.91, "stable_charges": [0, -1], "transition_levels": [{"charges": "0/-1", "above_valence_band_eV": 0.78, "below_conduction_band_eV": 0.13}]}}, "DD-RSH-CAM": {"method": {"name": "DD-RSH-CAM supercell at one k-point, with the atoms relaxed from where r²SCAN left them after a search in PBEsol, and corrected for its size, with r²SCAN's changes of energy in a larger supercell of 96 atoms at four k-points", "program": "Our DFT code, after the semilocal runs in VASP 6.6.1, with our own scripts for the search, the relaxations and the size correction", "known_error": "As it's run here, against 16 measured levels of s and p elements on a site (13 in Si or Ge), this method was 0.10 eV off on average, or 10% of the gap (42% at worst), and mostly too high, where guessing mid-gap is 31% off. That passed our mark. It gave no value for 2 more. For impurities of all sorts it missed our pass mark in Ge, since it lacked over a fifth of the levels and it often mistook the change from one guest to another: 30 levels were 23% of the gap off on average, and mostly too high. The tests of the method as it's run here weren't blind: the calculation, and our rules for which values count, were refined after results on those cases had been seen, though nothing was fitted to them."}, "values": {"host_band_gap_eV": 0.86, "stable_charges": [0, -1], "transition_levels": [{"charges": "0/-1", "above_valence_band_eV": 0.76, "below_conduction_band_eV": 0.11}]}}}, "agreement": "The functionals r²SCAN, HSE06 and DD-RSH-CAM agree that this defect can turn negative (an acceptor level), and that it is stable at a charge of 0 and −1. A level counts here however deep it is, and needn't dope the crystal. The one level that can be compared is (0/−1): r²SCAN, HSE06 and DD-RSH-CAM put it 88%, 86% and 88% of the way up their gaps, and differ by 2% of the gap. These results aren't independent: the hybrids start from r²SCAN's structures and spins, or from each other's, and try no other charge, and r²SCAN takes HSE06's band edges.", "formation_energy_from_the_elements_in_mid_gap": {"about": "The guest comes from its element at 0 K, and any atom that it replaces returns to its own, so no compound limits their chemical potentials. The Fermi level is in the middle of HSE06's gap, and each method has its own lowest charge there. The elements have r²SCAN's structures and magnetic orders in each method, but for weak moments and moves worth under 0.05 eV, and any change that r²SCAN found in a larger supercell is added in each. Unless it's noted otherwise, the r²SCAN and rev-vdW-DF2 values are VASP's, shifted by our DFT code's difference from it on single points in r²SCAN. The HSE06 value comes from the same code and supercells as its levels, with no dispersion forces. The rev-vdW-DF2 value comes from single points in VASP on r²SCAN's structures and spins, at each charge within 0.5 eV of the lowest in r²SCAN. HSE06's and rev-vdW-DF2's formation energies haven't been checked against measurements.", "r²SCAN": {"program": "VASP, shifted towards our DFT code", "charge": 0, "energy_eV": -0.74}, "HSE06": {"program": "our DFT code", "charge": 0, "energy_eV": -0.45, "by_charge_with_fermi_level_at_valence_band_top_eV": {"0": -0.45, "−1": 0.33}}, "rev-vdW-DF2": {"program": "VASP, shifted towards our DFT code", "charge": 0, "energy_eV": -1.22}, "agreement": {"on_the_sign": "they agree", "spread_eV": 0.77, "spread_as_percent_of_the_mean_size": 96}}, "explaining_quantities": {"about": "These are for the first supercell, and the charges that came out stable, except those whose energy is only an estimate. Each functional relaxes from the last one's structure, and stops once it's predicted to gain under 8 meV more (16 in r²SCAN, after its first step), so distances may be a few hundredths of an Å off its own minimum, or still the last one's. One k-point can split bonds that should be equal, by as much as 6% for a soft centre in a narrow gap, and so a splitting of that size doesn't show a real distortion. A guest's move off its site may be false too. Orbitals are Kohn–Sham ones at the supercell's one k-point, which misses the band edges, and count from that functional's own valence-band top with no correction for the cell's charge, so they aren't transition levels. The nearest atoms needn't all be bonded.", "host_band_edges_on_r²SCAN's_structure_with_the_mean_potentials_aligned": {"r²SCAN": {"valence_band_top_eV": 0.0, "conduction_band_bottom_eV": 0.57}, "HSE06": {"valence_band_top_eV": -0.23, "conduction_band_bottom_eV": 0.69}}, "host_static_permittivity_in_r²SCAN_principal_values": [12.4, 12.4, 12.4], "r²SCAN": {"moments_and_shares": "within VASP's atomic spheres", "nearest_atoms_of_the_replaced_atom_Å": {"Si": [2.39, 2.39, 2.4, 2.4]}, "by_charge": {"0": {"nearest_atoms_Å": {"Si": [1.68, 1.69, 3.13, 3.16]}, "guest_off_its_site_Å": 1.17, "largest_move_of_a_host_atom_Å": 0.36, "the_cell's_moment_μB": 0, "highest_filled_orbital": {"eV": -0.33, "percent_on_the_guest": 3}, "lowest_empty_orbital": {"eV": 0.81, "percent_on_the_guest": 0}}, "-1": {"nearest_atoms_Å": {"Si": [1.68, 1.68, 3.11, 3.14]}, "guest_off_its_site_Å": 1.23, "largest_move_of_a_host_atom_Å": 0.35, "the_cell's_moment_μB": 1, "moment_on_the_guest_μB": 0.01, "highest_filled_orbital": {"eV": 0.37, "percent_on_the_guest": 2}, "lowest_empty_orbital": {"eV": 0.89, "percent_on_the_guest": 2}}}}, "HSE06": {"moments_and_shares": "Hirshfeld's and Voronoi's, in our DFT code", "nearest_atoms_of_the_replaced_atom_Å": {"Si": [2.39, 2.39, 2.4, 2.4]}, "by_charge": {"0": {"nearest_atoms_Å": {"Si": [1.68, 1.69, 3.13, 3.16]}, "guest_off_its_site_Å": 1.17, "largest_move_of_a_host_atom_Å": 0.36, "the_cell's_moment_μB": 0, "highest_filled_orbital": {"eV": -0.36, "percent_on_the_guest": 1}, "lowest_empty_orbital": {"eV": 1.14, "percent_on_the_guest": 2}}, "-1": {"nearest_atoms_Å": {"Si": [1.68, 1.68, 3.11, 3.14]}, "guest_off_its_site_Å": 1.24, "largest_move_of_a_host_atom_Å": 0.35, "the_cell's_moment_μB": 1, "moment_on_the_guest_μB": 0.02, "highest_filled_orbital": {"eV": 0.38, "percent_on_the_guest": 2}, "lowest_empty_orbital": {"eV": 1.19, "percent_on_the_guest": 2}}}}, "DD-RSH-CAM": {"moments_and_shares": "Hirshfeld's and Voronoi's, in our DFT code", "nearest_atoms_of_the_replaced_atom_Å": {"Si": [2.39, 2.39, 2.4, 2.4]}, "by_charge": {"0": {"nearest_atoms_Å": {"Si": [1.68, 1.68, 3.11, 3.15]}, "guest_off_its_site_Å": 1.17, "largest_move_of_a_host_atom_Å": 0.36, "the_cell's_moment_μB": 0, "highest_filled_orbital": {"eV": -0.35, "percent_on_the_guest": 1}, "lowest_empty_orbital": {"eV": 1.11, "percent_on_the_guest": 2}}, "-1": {"nearest_atoms_Å": {"Si": [1.66, 1.66, 3.1, 3.12]}, "guest_off_its_site_Å": 1.22, "largest_move_of_a_host_atom_Å": 0.36, "the_cell's_moment_μB": 1, "moment_on_the_guest_μB": 0.02, "highest_filled_orbital": {"eV": 0.36, "percent_on_the_guest": 2}, "lowest_empty_orbital": {"eV": 1.13, "percent_on_the_guest": 2}}}}}, "structure": {"host": {"relaxed_in": "r²SCAN", "relaxed_by": "our DFT code", "cell": {"a": 3.886, "c": 5.493}, "sites": [["Ge", "1a", 0, 0, 0], ["Si", "1c", 0.5, 0.5, 0.5], ["Si", "2g", 0, 0.5, 0.2549]], "starting_structure": "an ordered model of a disordered alloy, made by putting other elements into a structure from the Materials Project or the Crystallography Open Database and relaxing it with the learned potential PET-OMat"}, "defect_in_r²SCAN": {"supercell_vectors_Å": [[-3.886, -7.771, -5.493], [3.886, -7.771, 5.493], [-7.771, 3.886, 5.493]], "the_16_nearest_atoms_from_the_guest_by_charge_Å": {"0": [["Si", -1.64, 0.0, -0.4], ["Si", 1.64, 0.01, -0.42], ["Si", -0.03, -1.61, 2.68], ["Si", -0.02, 1.67, 2.68], ["Si", -1.93, -1.98, -1.64], ["Si", 1.92, 1.98, -1.66], ["Si", 1.93, -1.97, -1.67], ["Si", -1.94, 2.0, -1.63], ["Si", -0.03, 1.99, -2.99], ["Si", 0.0, -1.98, -3.0], ["Ge", 3.62, 0.02, 1.14], ["Ge", -3.63, 0.01, 1.13], ["Ge", -0.06, -3.65, 1.19], ["Ge", 0.02, 3.69, 1.18], ["Si", 1.86, -3.84, -0.25], ["Si", -1.93, 3.87, -0.23]], "-1": [["Si", -0.03, 1.65, 0.34], ["Si", -0.04, -1.65, 0.34], ["Si", 1.58, -0.01, -2.67], ["Si", -1.68, -0.02, -2.65], ["Si", 1.93, -1.96, 1.6], ["Si", 1.95, 1.96, 1.59], ["Si", -2.03, 1.93, 1.57], ["Si", -2.03, -1.94, 1.57], ["Si", 1.93, 0.0, 2.91], ["Si", -2.04, 0.0, 2.91], ["Ge", -0.02, 3.63, -1.2], ["Ge", -0.06, -3.65, -1.19], ["Ge", 3.65, 0.0, -1.28], ["Ge", -3.76, -0.02, -1.29], ["Si", 3.8, -1.92, 0.16], ["Ge", -0.05, 0.0, 4.27]]}}}, "notes": {"on all the methods": ["Charges from +2 to −2 were calculated, in a supercell of 48 atoms whose images lie 10.3 Å apart. There, at one mean-value k-point, away from Γ, VASP relaxed 49 defect structures with PBEsol, and then, with r²SCAN, the best at each charge that the defect held. A relaxation stops, often at its first step in the second functional, once it is predicted to gain under 4 meV more in the first or 8 meV in the second (16 after its first step), and that gain is counted. One that runs out of steps may have up to 50 meV left. The size correction (after Kumagai and Oba) uses a static permittivity of 12.4. Of the structures in PBEsol, 24 began from random distortions, at charges of 0 and −1. Where PBEsol left other forms near the best there, the lowest few were relaxed in r²SCAN too. Next, three in PBEsol began from the best structure of a nearby charge. Of the forms from PBEsol, the best with the guest on its site was also relaxed in r²SCAN, however high it lay, at 0. That stage lowered the first supercell's own state by 0.19 eV at −1 and 0.06 eV at −2.", "Only the nearest neighbours are listed, so longer bonds may be left out.", "Every value leaves out spin–orbit coupling, which in r²SCAN narrows the host's gap by 0.04 eV (7%).", "The host was relaxed with its symmetry kept. On a coarser k-mesh that both codes took, VASP's gap with the supercell's PAW files differs from our DFT code's in HSE06 by +0.010 eV (+1.1%), and in DD-RSH-CAM by +0.031 eV (+3.5%).", "DD-RSH-CAM's share of exact exchange comes from the electronic permittivity in r²SCAN, and wasn't made self-consistent. Fitted to the screening in the random-phase approximation on r²SCAN's bands, its inverse range is 1.23 Å⁻¹.", "The search can still miss a lower structure. In 91 settled defects of a random sample, twelve further random starting structures at each charge that they held lowered the least energy at some Fermi level by over 0.1 eV in 11, in r²SCAN's first supercell. The median of those falls was 0.4 eV (17% of the gap), and the largest 1.9 eV. Counting unstable charges too, 27 of 424 states fell by over 0.1 eV. This record's values include no such further random structures.", "At a charge of −1 and −2, the search's last stage replaced its earlier state, for a gain of under 0.5 eV. That earlier state could still be the lower in a larger supercell or a hybrid.", "To scale any error here, 0.1 eV is 11% of this crystal's gap in HSE06. The tests and other runs of ours that the methods' notes cite mostly used earlier builds of the programs."], "on r²SCAN": ["Aligned by the mean electrostatic potential, HSE06's valence-band top lies 0.23 eV below r²SCAN's, and its conduction-band bottom 0.12 eV above r²SCAN's, whose gap is 0.57 eV with the supercell's settings. Unless it is said below, a deep level stays put while those edges move, so its depth changes by that edge's shift.", "With r²SCAN, VASP also relaxed the states that are stable or nearly so in a larger supercell, of 96 atoms whose images lie 13.5 Å apart, and corrected them likewise. That changed their energies by +0.26 eV at 0 and +0.13 eV at −1. In that cell they and the perfect crystal were last relaxed with four k-points in place of one, which by itself changed their energies by up to 0.05 eV. The results include those changes, while the structures are the first cell's. Any other charge takes the change of the nearest one that was repeated. Counting from the valence-band top, the first cell alone gave no level in the gap. A still larger cell might move (0/−1) and the formation energy by up to as much again, either way.", "Where one more hole or electron leaves the structure and the other spins much as they were, the number of such carriers that are taken to move with their band edge grows by at most one, and beyond the stable charges it doesn't fall. ", "At a charge of 0, it has 2 Si at 1.69 Å, where Ge had 4 Si at 2.39 Å (of which 2 Si are now 3.13 to 3.16 Å away), and lies 1.2 Å off the site. At a charge of −1, with one unpaired electron and 56% of the atoms' spin on two Si, it has 2 Si at 1.68 Å, where Ge had 4 Si at 2.39 Å (of which 2 Si are now 3.11 to 3.14 Å away), and lies 1.2 Å off the site.", "These energies put the crystal 8 meV per atom above its competing phases of other formulas, which is within the functional's error, so it is taken as level with them, which narrows the chemical potentials' range or fixes them.", "With the Fermi level at the valence-band top, the formation energy is 5.12 eV at a charge of +2. By these runs that charge is never stable, and in a larger cell the defect may not keep it.", "O₂ is taken as no richer than at 1000 K and 1 bar, and all else is at 0 K.", "At a charge of +1 and −2, where it isn't stable, the last carriers may be the band's own, which only so small a cell holds near the defect. The level (0/−1) lies inside r²SCAN's own conduction band, and would leave the gap if it moved with that edge to HSE06's.", "The chemical potentials rest on energies at 0 K in r²SCAN, by our DFT code, of the elements, the host and any competing phases, each relaxed within its symmetry and searched for lower magnetic states in small cells. Those phases were picked from lists of known and predicted crystals by earlier calculations and learned potentials' estimates, so one may have been missed. Unmeasured cells that seem to be only the host with a little of the guest weren't counted."], "on HSE06": ["Our DFT code then relaxed the perfect cell and five of the defect's structures in HSE06, on the same lattice. The perfect cell's atoms hardly moved. The valence-band top and the gap of 0.91 eV are HSE06's by our DFT code for the crystal's own cell, whose atoms were relaxed likewise, but on a k-mesh and with its symmetry kept. That narrowed the gap by 0.01 eV.", "At each structure's end our DFT code searched for a lower electronic state, with the net spin free. The atoms were held in that search, so it can miss a state that is lower only once they have moved. For the states that count it found none more than 0.03 eV lower.", "With r²SCAN, VASP also relaxed the states that are stable or nearly so in a larger supercell, of 96 atoms whose images lie 13.5 Å apart, and corrected them likewise. That changed their energies by +0.26 eV at 0 and +0.13 eV at −1. In that cell they and the perfect crystal were last relaxed with four k-points in place of one, which by itself changed their energies by up to 0.05 eV. HSE06 wasn't run in that cell, and its energies at those charges are given the same changes. A still larger cell might move a level by up to as much again, either way. Any other charge takes the change of the nearest one that was repeated.", "As the Fermi level rises through the gap, the defect's charge goes from 0 to −1. (0/−1) lies 0.78 eV above the valence-band top and 0.13 eV below the conduction-band bottom. No positive state was found to be stable in the gap.", "Counting from the valence-band top, the study from r²SCAN's energies, in HSE06's gap of 0.92 eV on r²SCAN's structure, has (0/−1) at 0.81 eV.", "At a charge of 0, it has 2 Si at 1.69 Å, where Ge had 4 Si at 2.39 Å (of which 2 Si are now 3.13 to 3.16 Å away), and lies 1.2 Å off the site. At a charge of −1, with one unpaired electron and 48% of the atoms' spin on two Si, it has 2 Si at 1.68 Å, where Ge had 4 Si at 2.39 Å (of which 2 Si are now 3.11 to 3.14 Å away), and lies 1.2 Å off the site.", "The defect's own relaxation in HSE06 gained 0.02 eV at +2, 0.00 eV at +1, 0.01 eV at 0, 0.01 eV at −1 and 0.02 eV at −2."], "on DD-RSH-CAM": ["Our DFT code then relaxed the perfect cell and five of the defect's structures in DD-RSH-CAM, on the same lattice. The perfect cell's atoms hardly moved. The valence-band top and the gap of 0.86 eV are DD-RSH-CAM's by our DFT code for the crystal's own cell, whose atoms were relaxed likewise, but on a k-mesh and with its symmetry kept. That narrowed the gap by 0.03 eV. DD-RSH-CAM's share of exact exchange falls from 100% at short range to 8% at long range, which is the inverse of the crystal's electronic permittivity, and is half way between at 0.4 Å.", "At each structure's end our DFT code searched for a lower electronic state, with the net spin free. The atoms were held in that search, so it can miss a state that is lower only once they have moved. For the states that count it found none more than 0.03 eV lower.", "With r²SCAN, VASP also relaxed the states that are stable or nearly so in a larger supercell, of 96 atoms whose images lie 13.5 Å apart, and corrected them likewise. That changed their energies by +0.26 eV at 0 and +0.13 eV at −1. In that cell they and the perfect crystal were last relaxed with four k-points in place of one, which by itself changed their energies by up to 0.05 eV. DD-RSH-CAM wasn't run in that cell, and its energies at those charges are given the same changes. A still larger cell might move a level by up to as much again, either way. Any other charge takes the change of the nearest one that was repeated.", "As the Fermi level rises through the gap, the defect's charge goes from 0 to −1. (0/−1) lies 0.76 eV above the valence-band top and 0.11 eV below the conduction-band bottom. No positive state was found to be stable in the gap.", "Counting from the valence-band top, the study from r²SCAN's energies, in HSE06's gap of 0.9 eV, has (0/−1) at 0.81 eV. That puts (0/−1) 0.12 eV below HSE06's conduction-band bottom.", "At a charge of 0, it has 2 Si at 1.68 Å, where Ge had 4 Si at 2.39 Å (of which 2 Si are now 3.11 to 3.15 Å away), and lies 1.2 Å off the site. At a charge of −1, with one unpaired electron and 47% of the atoms' spin on two Si, it has 2 Si at 1.66 Å, where Ge had 4 Si at 2.39 Å (of which 2 Si are now 3.10 to 3.12 Å away), and lies 1.2 Å off the site.", "The defect's own relaxation in DD-RSH-CAM gained 0.02 eV at +2, 0.02 eV at +1, 0.02 eV at 0, 0.04 eV at −1 and 0.05 eV at −2.", "The level (0/−1) lies so near the conduction-band bottom that the charge −1 may not be stable."]}, "run_times": ["HSE06 single point, with a search for lower states, in our DFT code (48 atoms): 136 s on 8 vCPUs (AMD EPYC).", "HSE06 relaxation, with a search for lower states, in our DFT code, 6 runs (48 atoms): 58 to 337 s each on 8 vCPUs (AMD EPYC).", "HSE06 band edges of the host in our DFT code, 2 runs (4 atoms): 7 to 12 s each on 16 vCPUs (AMD EPYC, Intel Xeon).", "HSE06 relaxation of the host's own cell in our DFT code (4 atoms): 11 s on 8 vCPUs (Intel Xeon).", "DD-RSH-CAM single point, with a search for lower states, in our DFT code (48 atoms): 174 s on 8 vCPUs (AMD EPYC).", "DD-RSH-CAM relaxation, with a search for lower states, in our DFT code, 6 runs (48 atoms): 75 to 1,658 s each on 8 vCPUs (AMD EPYC, Intel Xeon).", "DD-RSH-CAM band edges of the host in our DFT code, 2 runs (4 atoms): 8 to 14 s each on 16 vCPUs (AMD EPYC, Intel Xeon).", "DD-RSH-CAM relaxation of the host's own cell in our DFT code (4 atoms): 11 s on 8 vCPUs (AMD EPYC).", "HSE06 single point of a reference in our DFT code, 2 runs (2 atoms): 10 to 20 s each on 8 vCPUs (AMD EPYC).", "r²SCAN single point, with a search for lower states, in our DFT code, 3 runs (48 atoms): 34 to 128 s each on 8 vCPUs (AMD EPYC, Intel Xeon).", "r²SCAN single point of a reference in our DFT code, 2 runs (2 atoms): 4 to 9 s each on 8 vCPUs (AMD EPYC).", "G₀W₀ of the host in our DFT code (4 atoms): 10 s on 16 vCPUs (Intel Xeon).", "G₀W₀ of a doped supercell in our DFT code (48 atoms): 41 s on 16 vCPUs (Intel Xeon)."]}